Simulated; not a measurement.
{"formula": "NbNi3", "space_group": "Pmmn", "property": "optical response and colour of a metal", "method": {"name": "r²SCAN", "program": "dft", "known_error": "In our tests on 21 metals, its reflectance near 633 nm missed the measured one by 4 percentage points in the median, but by 19 to 28 in copper, TiN and AuAl₂, and in an earlier test by 38 in VN."}, "notes": ["The spectrum is that of independent particles, without local fields or spin–orbit coupling. The free electrons' damping isn't calculated, but taken as 0.1 eV. The transitions between bands are smeared by 0.1 eV, and their lifetimes, which would smooth peaks and dips, are left out.", "A reflectance is a flat surface's at normal incidence, and the colour is that of its mirror reflection in daylight. They and ε are means over polarisations. The film is free-standing and has that mean ε, and the sunlight is AM1.5G. The sphere is far smaller than the wavelength, and a value for a range is a mean over photon energy.", "The lowest plasmon is taken as the first energy at which ε₁ rises through zero with an ε₂ under 2, or under 5 if that zero is sharp. The strongest peak of energy loss can lie far higher. Over 8 eV ε₁ often grazes zero, so the plasmon can be many eV wide, and another zero could have counted. Its energy hasn't been tested against measurement."], "structure": {"origin_choice": 2, "cell": {"a": 4.214, "b": 5.065, "c": 4.513}, "sites": [["Nb", "2a", 0.25, 0.25, 0.1507], ["Ni", "2b", 0.25, 0.75, 0.1837], ["Ni", "4e", 0.25, 0.001, 0.6584]], "relaxed_in": "r²SCAN", "starting_structure": "a measured one from the Crystallography Open Database"}, "values": {"unscreened_plasma_energy_of_free_electrons_eV": 3.5, "least_unscreened_plasma_energy_over_polarisations_eV": 2.79, "polarisation_of_plasmon_and_onset": "along b", "lowest_plasmon_eV": 10.0, "interband_onset_eV": null, "reflectance_percent": {"450 nm": 60, "550 nm": 60, "633 nm": 58, "650 nm": 58}, "permittivity_at_633_nm": {"ε1": 11, "ε2": 34}, "interband_ε2": {"0.5 eV": 39, "0.75 eV": 34, "1 eV": 32, "1.25 eV": 36, "1.5 eV": 35, "2 eV": 34, "3 eV": 28, "5 eV": 10}, "colour_CIELAB": {"L*": 82, "a*": -1, "b*": -1, "C*": 1}, "sunlight_absorbed_by_an_opaque_piece_percent": 40, "daylight_through_a_10_nm_film_percent": 12, "width_of_hyperbolic_range_eV": 0.0, "absorption_of_a_small_sphere_in_water_um2_per_um3": {"400 to 700 nm": 7.9, "700 to 1350 nm": 3.0}, "mean_interband_ε2_from_800_to_2500_nm": 35}, "ground_state": {"method": "r²SCAN", "program": "dft", "energy_above_hull_meV_per_atom": 0, "magnetic_order": "none"}, "notes_on_the_results": {"notes": ["The free electrons' plasma energy is 3.50 eV (3.7 along a, 3.9 along b and 2.8 along c). The plasmon is given for light polarised along b, where the crystal conducts best. That polarisation's ε₁ first rises through zero at 0.54 eV, but with an ε₂ of 42 that is too damped to count as a plasmon. The lowest zero that is sharp, or has little loss, is the plasmon at 10.00 eV.", "For light polarised along b, the ε₂ of the transitions between bands is already over 1 at 0.3 eV, the lowest energy that is looked at, so no onset is given. A clear window, in which it stays under 1 just above the plasmon, is looked for only where the plasmon lies under 5 eV.", "The absorption of a small sphere of it in water has no strong, clear peak between 0.5 and 5 eV, but rises to 49 μm² per μm³ by 5 eV. The sphere's plasmon needs ε₁ near −3.5 and a small ε₂.", "From 2.43 eV to 3.04 eV, ε₁ is negative for one polarisation and positive for another, and that is the widest of several such stretches. But to count as hyperbolic it has to be larger in size than ε₂ in both, and no such range is 0.05 eV wide. Within that stretch it comes nearest at 2.88 eV, where ε is 6.0 + 26i along a, −8.2 + 26i along b and −1.5 + 30i along c."]}, "run_times": {"this_property": ["r²SCAN single point with independent-particle optics (8 atoms, 588 k-points, 72 empty bands): 15 min on 4 vCPUs (AMD EPYC)."]}}